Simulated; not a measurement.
{"material": "amorphous Si₂₄Se₅₀Te₂₆", "nominal_atomic_percent": {"Se": 50.0, "Si": 24.0, "Te": 26.0}, "how_its_cells_were_made": "A learned potential (a NEP) cooled 6 melts of about 100 atoms (starting temperature 1200 K) at 0.7 K/ps, under 0.3 GPa, and another, PET-MAD, annealed them. VASP, in r²SCAN+rVV10 without spin, then relaxed each glass's atoms and volume at 0 K. The melts were cooled under a load, which was chosen to bring six trial glasses near their measured densities. So fast a quench leaves more disorder than a real glass has, and the composition may really crystallise or unmix.", "cell": "Number 1 of 6. One cell's values scatter about the glass's.", "atoms_in_the_cell": {"Se": 50, "Si": 24, "Te": 26}, "structure": {"method": "A learned potential's quench, last relaxed in r²SCAN+rVV10 by our DFT code.", "cubic_cell_side_angstrom": 14.834, "positions_angstrom": {"Se": [[7.51, 4.35, 3.71], [10.92, 4.3, 1.41], [11.45, 8.59, 4.48], [6.06, 9.61, 2.93], [8.84, 11.17, 4.61], [9.02, 7.51, 10.19], [11.36, 12.84, 2.54], [14.35, 10.5, 9.88], [7.61, 7.85, 3.54], [12.21, 11.73, 6.44], [7.36, 3.15, 14.37], [13.23, 2.46, 8.76], [5.85, 10.63, 10.01], [0.13, 7.74, 14.27], [4.18, 14.05, 10.01], [8.12, 13.42, 10.28], [9.74, 0.7, 0.5], [2.77, 10.09, 4.38], [3.31, 5.41, 7.84], [10.38, 1.42, 3.85], [2.03, 0.64, 1.61], [2.61, 11.13, 11.92], [11.79, 1.63, 12.27], [0.01, 9.14, 6.34], [9.5, 1.77, 9.26], [4.24, 6.51, 4.18], [11.86, 14.01, 9.51], [2.6, 11.3, 8.02], [5.74, 2.49, 9.06], [9.2, 10.54, 8.25], [13.28, 1.32, 1.58], [6.04, 12.69, 7.18], [0.38, 2.08, 13.38], [12.27, 7.44, 12.24], [11.47, 7.97, 1.18], [3.23, 14.53, 13.26], [11.95, 8.33, 8.15], [8.59, 10.65, 0.95], [8.88, 7.1, 13.95], [2.96, 8.37, 1.17], [3.63, 3.36, 13.99], [5.98, 6.05, 0.78], [1.01, 4.15, 1.7], [9.37, 14.04, 6.7], [14.39, 10.17, 2.3], [0.35, 6.89, 9.46], [4.57, 3.05, 2.51], [3.73, 7.74, 8.06], [14.6, 6.83, 3.11], [9.64, 10.17, 12.28]], "Si": [[14.28, 3.03, 0.43], [9.7, 14.46, 2.52], [7.4, 11.8, 8.82], [10.04, 7.92, 12.2], [2.33, 8.01, 9.85], [1.28, 0.21, 14.35], [13.01, 8.44, 2.83], [12.58, 4.58, 14.65], [12.6, 9.5, 6.25], [9.87, 11.8, 6.43], [12.84, 6.97, 14.48], [5.4, 3.84, 0.51], [11.61, 1.4, 10.03], [2.54, 13.37, 11.45], [1.79, 10.32, 9.94], [4.57, 12.11, 8.83], [0.73, 8.29, 1.61], [4.0, 8.61, 3.26], [6.23, 6.15, 3.04], [14.17, 8.7, 8.51], [2.75, 2.77, 1.18], [9.66, 14.37, 8.92], [8.27, 9.35, 13.97], [11.11, 2.04, 1.76]], "Te": [[1.11, 13.81, 4.99], [2.84, 2.65, 6.04], [9.75, 4.8, 7.37], [0.63, 4.29, 6.23], [1.9, 0.35, 7.21], [13.33, 13.21, 12.38], [14.83, 12.9, 14.64], [6.85, 4.81, 6.2], [3.85, 13.71, 4.49], [5.61, 5.02, 9.15], [12.11, 4.97, 5.28], [11.78, 4.25, 12.26], [13.55, 2.73, 5.0], [6.42, 2.09, 6.56], [6.7, 1.37, 12.67], [8.69, 4.98, 10.08], [10.87, 11.8, 0.3], [12.45, 4.85, 8.42], [5.66, 7.23, 12.01], [5.82, 9.51, 13.64], [5.52, 14.31, 1.26], [0.37, 14.18, 10.51], [7.04, 13.74, 13.87], [2.98, 6.87, 12.01], [3.78, 11.87, 2.48], [7.52, 13.29, 3.22]]}}, "density": {"method": "The volume that VASP's r²SCAN+rVV10 gave after the learned potential's quench.", "known_error": "It was about 4% under the measured density in 32 chalcogenide glasses and films.", "g_per_cm3": 4.04}, "thermal_conductivity": {"method": "Calculated by the harmonic theory of Allen and Feldman, in r²SCAN+rVV10 without spin, by our plane-wave PAW DFT code. That relaxed the cell's atoms again at its volume, to 0.003 eV/Å, and found its force constants by perturbation theory, at 300 eV and Γ. They were interpolated to 4×4×4 wavevectors, with the long-ranged forces of the Born charges. A mode's diffusivity sums its couplings to the others by the heat flux, and we gave that sum's delta function a Gaussian's standard deviation of 0.41 meV, which is four spacings of the lower half of the modes. The modes have Bose–Einstein statistics, and the structure is frozen at every temperature. Anharmonicity, the long free paths of sound waves, any electrons' heat and a film's interfaces are left out.", "known_error": "It usually reads low, and it failed its check on changes. For about 35 chalcogenide glasses and films at room temperature, it gave a median of about 0.75 of the measured value, and 0.6 to 1.15 for eight in ten. Most bulk selenides read about 0.7, as did Ge₂Sb₂Te₅, the best-measured film, while one laboratory's films and two Te-rich glasses mostly read high. It followed the changes among bulk Ge–Ga–Se glasses, but among like tellurides it did worse than assuming none. Other temperatures are unchecked, and many such glasses soften or crystallise below 600 K.", "at_300_k_w_per_m_k": 0.135, "along_x_y_and_z_at_300_k_w_per_m_k": [0.163, 0.128, 0.113], "by_temperature_w_per_m_k": {"100 K": 0.117, "150 K": 0.125, "200 K": 0.13, "250 K": 0.133, "300 K": 0.135, "400 K": 0.137, "500 K": 0.138, "600 K": 0.138}}, "dielectric_response": {"method": "Perturbation theory in r²SCAN+rVV10 by our DFT code, on one shifted k-point, with the ions' part from the harmonic modes at Γ. One soft mode can dominate that part in a cell.", "known_error": "These weren't checked against measurements, and defect levels in a quenched cell's gap can inflate them. In 99 chalcogenide cells the electronic constant was a median 6% above that of a method in VASP, and the static one 9%. In this cell, the program warned that the k-points may be too few for this response.", "electronic_dielectric_constant": 7.43, "static_dielectric_constant": 12.5, "mean_born_charges_e": {"Se": -1.23, "Si": 2.29, "Te": 0.26}}, "run_times": ["r²SCAN+rVV10 relaxation, perturbation theory with a field and Allen–Feldman sums in our DFT code (100 atoms): 1,004 s on 16 vCPUs (AMD EPYC)."]}